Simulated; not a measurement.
{"formula": "Tl2TcBr2Cl4", "space_group": "I4/mmm", "property": "magnetic ground state among collinear orders", "method": {"name": "r²SCAN+rVV10", "program": "dft", "known_error": "On insulators without a U in our tests, it told rightly whether a magnet has a net moment or is an antiferromagnet in 124 of 135, missed measured ordered moments by 0.4 μB on average, and gave an order to 9 of 22 that really have none. Its competing phases and elements may have used any of our builds. Put on one zero, their energies agreed within 0.13 meV per atom in nine of ten, but about one magnetic run in fifty ended in another state."}, "notes": ["The moments are spins alone, and a site's is that within a sphere whose radius is about 0.4 of its atom's shortest bond. That holds only a third to three quarters of a 4d or 5d ion's spin.", "The values with spin–orbit coupling rest on a further run, with no atom moved and the spins started along c. All the others leave it out.", "Without a U, the gap in r²SCAN+rVV10 of a compound with moments on an open d shell can be several times too narrow.", "With spin–orbit coupling a gap in r²SCAN+rVV10 is usually too narrow, so it needn't be nearer the real one than the gap without."], "caution": "Some of these results are doubtful; see the notes after them.", "structure": {"cell": {"a": 6.954, "c": 10.037}, "sites": [["Tl", "4d", 0, 0.5, 0.25], ["Tc", "2a", 0, 0, 0], ["Br", "4e", 0, 0, 0.2502], ["Cl", "8h", 0.2392, 0.2392, 0]], "relaxed_in": "r²SCAN+rVV10", "starting_structure": "a calculated one from the Alexandria database"}, "values": {"magnetic_order": "antiferromagnetic", "kind_of_order_is_decided_in_this_method": true, "net_moment_μB_per_formula_unit": 0.0, "site_moments_μB": {"Tc": [2.03, -2.03], "Cl": [0.05, -0.05]}, "with_spin_orbit": {"sizes_of_spin_moments_μB": {"Tc": 2.02}}, "without_it_on_the_same_k_points": {"sizes_of_spin_moments_μB": {"Tc": 2.03}}, "list_of_orders": [{"order": "the ground state's order (spins opposed in none of the Tc–Tc pairs at 6.95 Å and all at 7.04 Å)", "energy_meV_per_magnetic_atom": -14.9}, {"order": "spins opposed in all of the Tc–Tc pairs at 6.95 Å and half at 7.04 Å", "energy_meV_per_magnetic_atom": -14.3}, {"order": "spins opposed in half of the Tc–Tc pairs at 6.95 Å and half at 7.04 Å", "energy_meV_per_magnetic_atom": -11.1}, {"order": "parallel spins", "energy_meV_per_magnetic_atom": 0}]}, "ground_state": {"method": "r²SCAN+rVV10", "program": "dft", "energy_above_hull_meV_per_atom": 2}, "notes_on_the_results": {"notes": ["By their coarse meshes of k-points, the list's energies can be several meV off.", "The crystal's relaxation began in space group C2/m with 9 atoms in the primitive cell, and ended within 0.03 Å of the higher symmetry of space group I4/mmm.", "Spins are parallel out to 6.95 Å, and opposed in all of the Tc–Tc pairs at 7.03 Å and in none at 9.83 Å. The spins form alternating (001) layers, 5.0 Å apart. With its spins parallel, the net moment is 3.00 μB per formula unit, which counts the spin outside the spheres too.", "This is the lowest state found from seven collinear starts. The list's distances and energies, per Tc, are from rougher runs with fewer k-points, on the structure relaxed from parallel spins. With the two compared states relaxed and with the full k-points, this state lies 15.2 meV per Tc below parallel spins. The list leaves out the state without moments, which lies at +1421."]}}